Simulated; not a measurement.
{"formula": "LaHBr2", "space_group": "P6_3/mmc", "property": "Seebeck coefficient against doping and temperature", "of": {"carriers": "electrons"}, "method": {"name": "Boltzmann equation at a constant relaxation time, on r²SCAN's bands with spin–orbit coupling and without rVV10", "program": "The DFT code and BoltzTraP2 26.3.1", "known_error": "In our only tests with gaps over 1 eV in r²SCAN, on three oxides and TiCoSb, whose gaps reach 2.2 eV, it fell short of all 14 measured coefficients, typically by a third. Our checks add no k-points between the lines that a note describes, so a value can occasionally be off by several times what they show, above all where many bands cross near an edge, as in a supercell."}, "notes": ["Each mass is that of one parabolic band with as many electrons and the same conductivity or Seebeck coefficient.", "The values without an axis are for grains of all orientations side by side.", "While one sign of carrier conducts, the coefficient depends on how the relaxation time changes with energy, and not on its length. The second set of values has scattering in proportion to the density of states, which in doped crystals missed measurements by more, nearly always falling short, and sometimes had the wrong sign.", "Doping only moves the Fermi level in the static crystal's bands, which is crude at 10²¹ per cm³. Phonon drag and polarons are left out, and whether the crystal can be so doped or so heated isn't calculated.", "The remaining notes are on the crystal's structure and ground state.", "The gap of a halide in r²SCAN+rVV10 is typically 25 to 35% too narrow, by our tests."], "caution": "Some of these results are doubtful; see the notes after them.", "values": {"net_doping_per_cm3": [1e+18, 1e+19, 1e+20, 1e+21], "seebeck_coefficient_microvolt_per_K": {"300 K": [-771, -572, -375, -186], "600 K": [-869, -671, -472, -276], "900 K": [-921, -722, -524, -327]}, "seebeck_coefficient_with_scattering_by_density_of_states_microvolt_per_K": {"300 K": [-672, -474, -278, -95], "600 K": [-802, -604, -406, -211], "900 K": [-869, -671, -473, -277]}, "seebeck_coefficient_by_axis_microvolt_per_K": {"a": {"300 K": [-768, -569, -372, -182], "600 K": [-868, -670, -472, -276], "900 K": [-923, -725, -526, -329]}, "c": {"300 K": [null, null, null, null], "600 K": [null, null, null, null], "900 K": [null, null, null, null]}}, "conductivity_over_relaxation_time_1e18_per_ohm_m_s": {"300 K": [0.0025, 0.025, 0.25, 2.0], "600 K": [0.0009, 0.009, 0.089, 0.84], "900 K": [0.00056, 0.0056, 0.056, 0.54]}, "conductivity_over_relaxation_time_by_axis_1e18_per_ohm_m_s": {"a": {"300 K": [0.0035, 0.035, 0.34, 2.8], "600 K": [0.0012, 0.012, 0.12, 1.1], "900 K": [0.00077, 0.0077, 0.076, 0.74]}, "c": {"300 K": [null, null, null, null], "600 K": [null, null, null, null], "900 K": [null, null, null, null]}}, "fermi_level_above_the_conduction_band_bottom_eV": {"300 K": [-0.18, -0.12, -0.06, 0.01], "600 K": [-0.44, -0.32, -0.2, -0.08], "900 K": [-0.71, -0.53, -0.35, -0.17]}, "conductivity_mass_in_electron_masses": {"300 K": [11, 11, 11, 14], "600 K": [31, 31, 31, 34], "900 K": [50, 50, 50, 52]}, "seebeck_mass_in_electron_masses": {"300 K": [8.6, 8.6, 8.6, 8.5], "600 K": [9.2, 9.2, 9.2, 9.1], "900 K": [9.1, 9.1, 9.1, 9.1]}, "highest_power_factor_over_relaxation_time_1e10_W_per_m_K2_s": {"300 K": 7.1, "600 K": 6.4, "900 K": 5.8}, "doping_at_that_power_factor_per_cm3": {"300 K": 9e+20, "600 K": 1e+21, "900 K": 1e+21}, "seebeck_coefficient_at_that_power_factor_microvolt_per_K": {"300 K": -192, "600 K": -276, "900 K": -327}, "gap_of_these_bands_eV": 4.19}, "structure": {"cell": {"a": 4.096, "c": 13.96}, "sites": [["La", "2b", 0, 0, 0.25], ["H", "2c", "1/3", "2/3", 0.25], ["Br", "4f", "1/3", "2/3", 0.6103]], "relaxed_in": "r²SCAN+rVV10", "starting_structure": "a calculated one from the Materials Project"}, "ground_state": {"method": "r²SCAN+rVV10", "program": "dft", "energy_above_hull_meV_per_atom": 0, "magnetic_order": "none"}, "notes_on_the_results": {"notes": ["The electrons are so heavy that they may hop rather than move in bands, which the calculation assumes.", "The bands have a gap of 4.19 eV, against a gap of 4.21 eV without spin–orbit coupling. r²SCAN puts empty f bands too low and filled ones too high, so these results would be unreliable if the narrow f bands of La lay near a band edge, which this calculation doesn't tell.", "The sums count the calculated bands' states within 1.2 eV of the band edges, with BoltzTraP2's limit on the Fermi function's argument (fd._FD_XMAX) set to 60. For the second set, our script finds the mean squared velocity at each energy in bins of 0.005 meV, on up to eight randomly shifted k-meshes. Some of the higher conduction bands in that range were left out, which can make the values at 900 K slightly off.", "BoltzTraP2 interpolated the bands from 84 k-points that symmetry leaves distinct, and misses further points near the edges by about 3 meV. The crystal's lattice planes lie up to 14.0 Å apart, so each k-point near a band edge was put on a line of 12 across the zone, at right angles to those planes. As a check, the sums were repeated with lines of half as many, and with a Fourier series that is smoother from one line to the next, each time with other random shifts. That changes the given tables of Seebeck coefficients and conductivities by 2% or less, with a coefficient's size taken as at least 86 μV/K and at most 500. Any that it changes by over 5%, or doesn't give, is null, as is an axis's coefficient wherever its conductivity is. So is any mass or power factor that rests on one, or itself changes by over 10%, or whose best doping isn't settled.", "The highest power factor is sought among the dopings of 10¹⁷ to 10²¹ per cm³ that give the coefficient the carriers' own sign, and leave the Fermi level within 0.5 eV of the gap. At 600 and 900 K it is still rising at one of those limits."]}, "run_times": {"this_property": ["r²SCAN single point, 2 runs (8 atoms): 8 s (72 k-points) and 9 s (243 k-points) on 4 vCPUs (AMD EPYC).", "r²SCAN single point with band energies, 2 runs (8 atoms, 72 k-points): 7 s (bands at 3 k-points) and 11 s (bands at 46 k-points) on 4 vCPUs (AMD EPYC).", "r²SCAN+SOC single point with band energies, 2 runs (8 atoms, 72 k-points): 6 s (bands at 32 k-points) and 7 s (bands at 24 k-points) on 16 vCPUs (AMD EPYC).", "r²SCAN+SOC single point with band energies (8 atoms, 72 k-points, bands at 66 k-points): 31 s on 4 vCPUs (Intel Xeon).", "BoltzTraP2, band interpolation and Boltzmann transport, 3 runs (8 atoms, 18 bands): from 21 s (48 irreducible k-points) to 36 s (84 irreducible k-points) on 4 vCPUs (AMD EPYC), summing to 89 s.", "Together these used 14 vCPU-minutes."]}}